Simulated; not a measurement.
{"formula": "KTl2NpCl8", "space_group": "P2/m", "property": "Bader charges", "method": {"name": "r²SCAN+rVV10, with Bader's analysis of the density", "program": "our DFT code", "known_error": "In our tests on over 100 crystals, our DFT code's and VASP's mean charges of an element differed by 0.01 e in the median, and by about 0.3 e at most, in perchlorates, where our DFT code's match a calculation with all the electrons."}, "notes": ["A Bader charge is not an oxidation state: in a salt it's usually smaller, and in an alloy it also counts how the atoms share the space.", "Our own script averages the atoms' charges, and gives any maximum of the density on a bond between two like atoms of a non-metal or metalloid to those atoms.", "Electrons between the atoms, as in an electride, count as an atom's unless the density has a maximum there.", "The values leave out spin–orbit coupling.", "The remaining notes are on the crystal's structure and ground state.", "A partly filled 5f shell has several states in r²SCAN, and a calculation can end in one that is up to 0.1 eV per atom above the lowest, with another gap and another ranking of the magnetic orders.", "The ground state's moments on neptunium are the spins alone, without the orbital moments that spin–orbit coupling brings. The real moments on neptunium, and their order, may be quite different, or they may vanish.", "r²SCAN+rVV10 can give a metal moments that are too large, or that the real one lacks, and can choose the wrong order."], "caution": "The crystal's structure or ground state is in some doubt; see the notes after the results.", "values": {"mean_charges_e": {"K": 0.87, "Tl": 0.89, "Np": 2.33, "Cl": -0.62}, "mean_basin_volumes_Å3": {"K": 21.5, "Tl": 28.7, "Np": 18.3, "Cl": 34.5}}, "structure": {"cell": {"a": 6.599, "b": 8.95, "c": 6.604, "beta": 91.59}, "sites": [["K", "1a", 0, 0, 0], ["Tl", "2l", 0.5, 0.2456, 0.5], ["Np", "1b", 0, 0.5, 0], ["Cl", "2m", 0.3829, 0, 0.2611], ["Cl", "2n", 0.3392, 0.5, 0.2103], ["Cl", "4o", 0.1273, 0.289, 0.7624]], "relaxed_in": "r²SCAN+rVV10", "starting_structure": "a calculated one from the Alexandria database"}, "ground_state": {"method": "r²SCAN+rVV10", "program": "our DFT code", "energy_above_hull_meV_per_atom": 112, "magnetic_order": "ferromagnetic"}, "notes_on_the_results": {"notes": ["The basins leave out 4% of the cell, where the density is under 0.001 electrons per bohr³.", "The remaining notes are on the crystal's structure and ground state.", "The crystal's strongest bonds, judged by their lengths, formed layers before its relaxation, and now form a three-dimensional network.", "r²SCAN puts the filled 5f levels of neptunium too high and the empty ones too low, which can close a gap, and then makes its magnetic order unreliable. Such salts are usually insulators, so the real crystal may well have a gap."]}, "run_times": {"this_property": ["Our DFT code, r²SCAN+rVV10 single point with Bader charges (12 atoms, 256 k-points, spin-polarised): 3.1 min on 16 vCPUs (Intel Xeon)."]}}